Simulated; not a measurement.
{"formula": "MgRh3Ge7", "space_group": "R-3c", "property": "orbital make-up of the electronic states", "method": {"name": "r²SCAN, with Löwdin's projections of the states", "program": "our DFT code", "known_error": "In our tests on 61 crystals, our DFT code and VASP agreed within 0.05 eV on a centre and 1 point on a share nine times in ten, but another choice of orbitals often changes a share by 10 to 60% of itself, and typically moves a centre by 0.1 eV, or by 0.3 for an early metal's d and 0.7 for a metal's p."}, "notes": ["Our DFT code projects the states on free atoms' orbitals, made orthogonal by Löwdin's method, and our own script averages over energy, so counts and shares are approximate.", "A shell's centre is the mean energy of the middle 80% of its filled states, over all its element's atoms, and its marks are the means around their 10% and 90% points. Its count includes its share of the bonds, so a formally empty shell has one too.", "Energies are from the Fermi level, and states are counted down to −12 eV, or −17 for Ge 4s and Ge 4p. A shell may have gaps between its marks, so its centre is a mean and needn't be a level. Weight in a distant band can pull a mark far out, and the centre too.", "Densities of states are of both spins, and are converged to about 5%, except beside narrow peaks and in dips. Those at the Fermi level are averaged over about 0.1 eV, so beside a steep edge they take in its tail.", "The rest of the states lies in shells that aren't named, such as most elements' outer s, or in no orbital, as between the atoms. Most metals' empty p shells aren't projected on, so their neighbours' counts and shares take in part of that weight."], "structure": {"cell": {"a": 7.807, "c": 20.629}, "sites": [["Mg", "6b", 0, 0, 0], ["Rh", "18e", 0.3226, 0, 0.25], ["Ge", "6a", 0, 0, 0.25], ["Ge", "36f", 0.0136, 0.2085, 0.1363]], "relaxed_in": "r²SCAN", "starting_structure": "a calculated one from the Alexandria database"}, "values": {"filled_shells": {"Rh 4d": {"electrons_per_atom": 8.4, "centre_eV": -3.06, "lower_mark_eV": -5.5, "upper_mark_eV": -1.4}, "Ge 4s": {"electrons_per_atom": 1.5, "centre_eV": -8.46, "lower_mark_eV": -12.1, "upper_mark_eV": -2.4}, "Ge 4p": {"electrons_per_atom": 2.6, "centre_eV": -4.01, "lower_mark_eV": -9.5, "upper_mark_eV": -0.8}}, "states_at_the_fermi_level_per_eV_per_atom": 0.22, "mean_states_per_eV_per_atom_in_ranges_from_the_fermi_level": {"−1.5 to 0 eV": 0.44, "−0.3 to 0 eV": 0.31, "0 to 0.3 eV": 0.18, "0 to 1.5 eV": 0.27}, "shares_at_the_fermi_level_percent": {"Ge 4p": 57, "Rh 4d": 22, "Ge 4s": 12, "the rest": 10}, "states_at_the_fermi_level_per_eV_per_atom_of_its_element": {"Rh 4d": 0.18, "Ge 4s": 0.04, "Ge 4p": 0.2}}, "ground_state": {"method": "r²SCAN", "program": "our DFT code", "energy_above_hull_meV_per_atom": 88, "magnetic_order": "none"}, "notes_on_the_results": {"notes": ["Within 1.5 eV of the Fermi level the density of states, per eV and atom and averaged over about 0.1 eV, is highest (0.59) at −1.20 eV. Within 1.5 eV of the Fermi level it is lowest (0.083) at +0.60 eV."]}, "run_times": {"this_property": ["Our DFT code, r²SCAN single point with density of states (22 atoms, 6×6×6 k-mesh, 10×10×10 k-mesh for the density of states): 1.8 min on 16 vCPUs (Intel Xeon)."]}}